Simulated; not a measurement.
{"fragment": "CO", "formula": "CO", "face": "PtSi(011)", "about": "Part of a network of reactions for the thermal atomic layer deposition of PtSi on itself. The slab was cut from the crystal at rev-vdW-DF2's lattice (a = 5.657, b = 3.626, c = 5.967 Å), and is 8.2 Å thick, with its lowest 50% of atoms held and Si outermost. In rev-vdW-DF2 it had the lowest surface energy of 37 endings of 9 low-index faces that aren't polar, each in its smallest cell, at chemical potentials midway between those of the film's equilibria with its two neighbouring solids. In rev-vdW-DF2's tests of this slab with Cl, CO and an adatom, a finer k-mesh than the energies' moved an energy of adsorption by up to 0.02 eV (1.4%), and more held layers by 0.11 eV (9.7%), where the percentages are of those energies' mean size.", "method": "Plane-wave PAW DFT. rev-vdW-DF2 made the structures and vibrations, from starts that learned potentials proposed, and r²SCAN+rVV10, optB88-vdW and RPBE are single points on those structures. optB88-vdW is close kin to rev-vdW-DF2, so their agreement shows little, and RPBE has no dispersion, so it binds large fragments too weakly. A star marks what is adsorbed. Each fragment is alone in its cell on a clean face, where a film that grows is crowded and rough. Energies are electronic, with no zero-point energy unless they say so. The slab is Pt48Si48, with its lowest 48 atoms held, in a cell of 1.58 nm² by 25 Å, with a dipole correction. Its k-mesh is 2×2 shifted for structures and 2×2 shifted for energies, which are extrapolated from a Gaussian smearing of 0.2 eV. Each energy had a search for lower electronic states. rev-vdW-DF2's also tested for a magnet, and the other methods have spin only where it found one. Free molecules and solids were relaxed in rev-vdW-DF2 too, in cells and meshes of their own, and each method has one cutoff for them and the slab. Atoms count as bonded within 1.22 times the sum of their covalent radii plus 0.1 Å, and hollows of different stacking aren't told apart. Wavenumbers are with the slab held still, so by the reduced mass the stretch of a bond to one of its atoms is too low, by up to about half where that atom is much the lighter.", "search": "The learned potential PET-MAD relaxed 40 starts, which were made by docking it at random sites. It then tried 16 changes to the lowest. Another learned potential relaxed 48 more starts. DFT relaxed 5 of the proposed structures.", "known_errors": ["Against 9 binding energies of H, O and small molecules on Ru, Rh and Ir, derived from measurements, the mean absolute error was 0.33 eV (29% of the mean size) in rev-vdW-DF2, 0.49 (43%) in r²SCAN+rVV10, 0.33 (29%) in optB88-vdW and 0.29 (25%) in RPBE. In rev-vdW-DF2, all of them were too strong. RPBE's error is mostly that of NH₃ and two alkanes, which it binds too weakly or not at all. In rev-vdW-DF2, 7 differences between them of over 0.2 eV (0.61 on average) were 25% off, and 100% had the right sign. So rev-vdW-DF2 missed our pass mark (0.2 eV and 25%, with differences under 50% off and 85% right in sign). Trends between faces are barely tested. No measured case had a halogen, a precursor or a large ligand, or was on Mo or a compound.", "A random 75 early fragments were searched again, about three times as hard and from another seed. In rev-vdW-DF2 that found a state over 0.1 eV lower (3% of a mean formation energy) in 6 of them, by at most 0.8 eV. The larger ones among them had had about 50 to 65 starts on PET-MAD, where later ones have 112."], "adsorption_energy_eV": {"reaction": "CO(g) → CO*", "rev-vdW-DF2": -0.64, "r²SCAN+rVV10": -0.78, "optB88-vdW": -0.61, "RPBE": -0.34, "range": "0.44 eV, 74% of their mean size (0.17 eV without RPBE)", "signs": "agree"}, "formation_energy_eV": {"reaction": "CH4(g) + H2O(g) → CO* + 3 H2(g)", "rev-vdW-DF2": 2.11, "r²SCAN+rVV10": 2.29, "optB88-vdW": 2.02, "RPBE": 2.38, "range": "0.36 eV, 16% of their mean size (0.27 eV without RPBE)", "signs": "agree"}, "desorption": {"about": "Whole, by detailed balance with an ideal gas, assuming that every collision sticks with no barrier, on 15 sites a nm². It may react sooner. The adsorbate's atoms vibrate harmonically on a rigid slab, with imaginary modes and those under 50 cm⁻¹ raised to that, which understates the entropy of what is loosely bound.", "°C": [200, 300, 400], "rev-vdW-DF2_zero_point_change_on_adsorbing_eV": 0.06, "free_energy_of_adsorption_at_10_Pa_eV": {"rev-vdW-DF2": [0.47, 0.69, 0.91], "r²SCAN+rVV10": [0.33, 0.55, 0.77], "optB88-vdW": [0.5, 0.72, 0.94], "RPBE": [0.77, 0.99, 1.21]}, "log10_rate_constant_per_s": {"rev-vdW-DF2": [9.2, 10.2, 10.9], "r²SCAN+rVV10": [7.7, 9.0, 9.9], "optB88-vdW": [9.5, 10.5, 11.1], "RPBE": [12.4, 12.8, 13.2], "range": [4.7, 3.8, 3.3], "range_without_RPBE": [1.8, 1.5, 1.2]}}, "in_rev-vdW-DF2": {"bonded": "C to 1 Si", "bonds_to_the_slab_Å": {"C1–Si(s)": [1.84]}, "own_bonds_Å": {"C1–O2": 1.15}, "bader_charge_e": -0.48, "bader_charges_e": {"C1": 0.55, "O2": -1.03}, "work_function_eV": {"clean": 5.07, "with_it": 4.97}, "largest_move_of_a_slab_atom_Å": 0.2, "wavenumbers_cm-1": "37 44 299 332 373 1973", "poses_and_their_eV_above_it_on_the_structures_mesh": [["C to 1 Si", 0.0], ["C to 2 Si", 0.13], ["C to 1 Pt", 0.17]], "structure_Å": "C1 0.00 0.00 1.59; O2 0.26 -0.09 2.71; Si(s) -0.43 0.15 -0.19"}, "run_times": ["a search for a fragment's poses with the learned potential PET-MAD (98 atoms): 228 s on 16 vCPUs (AMD EPYC).", "relaxations with a learned potential, and not DFT (98 atoms): 7 s on one shared H100.", "rev-vdW-DF2 relaxation of a slab, 6 runs (96 to 98 atoms): 43 to 171 s each on 16 vCPUs (AMD EPYC).", "rev-vdW-DF2 single point on a slab, with a search for lower electronic states, 3 runs (96 to 98 atoms): 25 to 295 s each on 16 vCPUs (AMD EPYC).", "r²SCAN+rVV10 single point on a slab, with a search for lower electronic states, 2 runs (96 to 98 atoms): 137 to 339 s each on 16 vCPUs (AMD EPYC, Intel Xeon).", "optB88-vdW single point on a slab, with a search for lower electronic states, 2 runs (96 to 98 atoms): 42 to 78 s each on 16 vCPUs (AMD EPYC, Intel Xeon).", "RPBE single point on a slab, with a search for lower electronic states, 2 runs (96 to 98 atoms): 25 to 80 s each on 16 vCPUs (AMD EPYC, Intel Xeon).", "rev-vdW-DF2 force constants of an adsorbate by finite differences in the DFT code (98 atoms): 674 s on 16 vCPUs (Intel Xeon)."]}